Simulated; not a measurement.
{"formula": "Y4PSe3", "space_group": "Cmmm", "property": "orbital make-up of the electronic states", "method": {"name": "r²SCAN, with Löwdin's projections of the states", "program": "our DFT code", "known_error": "In our tests on 61 crystals, our DFT code and VASP agreed within 0.05 eV on a centre and 1 point on a share nine times in ten, but another choice of orbitals often changes a share by 10 to 60% of itself, and typically moves a centre by 0.1 eV, or by 0.3 for an early metal's d and 0.7 for a metal's p."}, "notes": ["Our DFT code projects the states on free atoms' orbitals, made orthogonal by Löwdin's method, and our own script averages over energy, so counts and shares are approximate.", "A shell's centre is the mean energy of the middle 80% of its filled states, over all its element's atoms, and its marks are the means around their 10% and 90% points. Its count includes its share of the bonds, so a formally empty shell has one too.", "Energies are from the Fermi level, and states are counted down to −17 eV. A shell may have gaps between its marks, so its centre is a mean and needn't be a level. Weight in a distant band can pull a mark far out, and the centre too.", "Densities of states are of both spins, and are converged to about 5%, except beside narrow peaks and in dips. Those at the Fermi level are averaged over about 0.1 eV, so beside a steep edge they take in its tail.", "The rest of the states lies in shells that aren't named, such as most elements' outer s, or in no orbital, as between the atoms. Most metals' empty p shells aren't projected on, so their neighbours' counts and shares take in part of that weight.", "The d shell of Y is wide enough to take in part of the neighbours' states, so its weight in the filled states and at the Fermi level can be too high.", "These states are calculated without spin–orbit coupling, which would split Se 4p."], "caution": "The crystal's structure or ground state is in some doubt; see the notes after the results.", "values": {"filled_shells": {"Y 4d": {"electrons_per_atom": 2.1, "centre_eV": null, "lower_mark_eV": null, "upper_mark_eV": -0.4}, "P 3p": {"electrons_per_atom": 3.9, "centre_eV": -3.67, "lower_mark_eV": -4.9, "upper_mark_eV": -3.1}, "Se 4p": {"electrons_per_atom": 4.7, "centre_eV": -5.02, "lower_mark_eV": -6.1, "upper_mark_eV": -3.8}}, "states_at_the_fermi_level_per_eV_per_atom": 0.37, "mean_states_per_eV_per_atom_in_ranges_from_the_fermi_level": {"−1.5 to 0 eV": 0.24, "−0.3 to 0 eV": 0.32, "0 to 0.3 eV": 0.41, "0 to 1.5 eV": 0.55}, "shares_at_the_fermi_level_percent": {"Y 4d": 85, "Se 4p": 7, "P 3p": 2, "the rest": 6}, "states_at_the_fermi_level_per_eV_per_atom_of_its_element": {"Y 4d": 0.64, "P 3p": 0.05, "Se 4p": 0.069}}, "structure": {"cell": {"a": 8.19, "b": 11.502, "c": 4.034}, "sites": [["Y", "4g", 0.27, 0, 0], ["Y", "4j", 0, 0.2624, 0.5], ["P", "2c", 0.5, 0, 0.5], ["Se", "2d", 0, 0, 0.5], ["Se", "4e", 0.25, 0.25, 0]], "relaxed_in": "r²SCAN", "starting_structure": "a calculated one from the Alexandria database"}, "ground_state": {"method": "r²SCAN", "program": "our DFT code", "energy_above_hull_meV_per_atom": 0, "magnetic_order": "none"}, "notes_on_the_results": {"notes": ["Part of Y 4d lies far down, among the s bands, which pull its lower mark down to −10.3 eV, and can pull its centre too, which comes out at −3.79 eV, so neither is given as a value.", "Within 1.5 eV of the Fermi level the density of states, per eV and atom and averaged over about 0.1 eV, is highest (0.84) at the upper end of that range. Within 1.5 eV of the Fermi level it is lowest (0.083) at the lower end of that range.", "The remaining notes are on the crystal's structure and ground state.", "Learned potentials relaxed some other structures of this formula and put them higher, and DFT didn't calculate them, so one may still be lower."]}, "run_times": {"this_property": ["Our DFT code, r²SCAN single point with density of states (8 atoms, 324 k-points, 1,600-point k-mesh for the density of states): 19 s on 16 vCPUs (AMD EPYC)."]}}